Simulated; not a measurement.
{"formula": "Y4TeS3", "space_group": "P6_3/mmc", "property": "relaxed structure and formation energy", "method": {"name": "r²SCAN", "program": "dft", "known_error": "On compounds other than oxides and halides in our tests, it missed measured formation enthalpies by 0.06 eV per atom and volumes by 1.6% on average. Its competing phases and elements may have used any of our builds. Put on one zero, their energies agreed within 0.13 meV per atom in nine of ten, but about one magnetic run in fifty ended in another state."}, "notes": ["A learned potential took the relaxation's first steps, and DFT finished it. No distortion of lower symmetry was looked for, except any that an order of spins or orbitals brings, so the crystal may be unstable against one.", "The values with spin–orbit coupling rest on a further run, with no atom moved. All the others leave it out.", "The hull is built from a list of measured and predicted phases of these elements, in the same method. Most of those were relaxed by a learned potential and then loosely by DFT, which in a few left the potential's cell as it was.", "In our tests the cohesive energies of 22 transition metals missed by 0.4 eV per atom on average, and a compound carries its elements' errors in proportion.", "The states at the Fermi level are averaged over about 0.1 eV.", "A label such as Y1 counts that element's sites, in the structure's order.", "The formation energy is relative to hcp Y (ferromagnetic in r²SCAN, unlike the real metal; the moments lower that metal by about 40 meV per Y atom), trigonal Te and orthorhombic S₈.", "Our list of phases has no other structure of this formula, so none was compared."], "values": {"formation_energy_eV_per_atom": -2.095, "energy_above_hull_meV_per_atom": 9, "cohesive_energy_eV_per_atom": 5.55, "band_gap_eV": 0.0, "states_at_fermi_level_per_eV_per_atom": 0.33, "unenhanced_sommerfeld_coefficient_mJ_per_K2_per_mol_of_atoms": 0.79, "density_g_per_cm3": 5.23, "volume_Å3_per_atom": 22.98, "magnetic_order": "none", "formation_energy_with_spin_orbit_eV_per_atom": -2.093, "band_gap_with_spin_orbit_eV": 0.0, "states_at_fermi_level_with_spin_orbit_per_eV_per_atom": 0.33, "dimensions_of_bonding": 3, "is_polar": false, "nearest_neighbours_Å": {"Y–S": 2.73, "Y–Te": 3.1}, "neighbours": {"Y1": "3 S at 2.74 Å and 3 Te at 3.10 Å [YS₃Te₃ octahedron, angles 80 to 93°]", "Y2": "6 S (3 at 2.73 and 3 at 2.83 Å) [YS₆ octahedron]", "Te": "6 Y at 3.10 Å", "S1": "6 Y at 2.83 Å", "S2": "6 Y (3 at 2.73 and 3 at 2.74 Å)"}, "shortest_distances_of_other_pairs_Å": {"Y–Y": 3.75}, "lowest_mixture_of_other_formulas": [{"formula": "YS", "space_group": "Fm-3m", "share_of_atoms": 0.5, "formation_energy_eV_per_atom": -2.264, "structure_is_from": "the Materials Project"}, {"formula": "Y2TeS", "space_group": "P6_3/mmc", "share_of_atoms": 0.5, "formation_energy_eV_per_atom": -1.946, "structure_is_by_analogy": true}], "energy_above_that_mixture_meV_per_atom": 9}, "structure": {"cell": {"a": 3.978, "c": 26.832}, "sites": [["Y", "4e", 0, 0, 0.1724], ["Y", "4f", "1/3", "2/3", 0.0617], ["Te", "2c", "1/3", "2/3", 0.25], ["S", "2a", 0, 0, 0], ["S", "4f", "1/3", "2/3", 0.6169]], "relaxed_in": "r²SCAN", "before_relaxation": {"source": "a calculated one from the Alexandria database", "space_group": "P6_3/mmc", "cell": {"a": 3.985, "c": 26.918}, "sites": [["Y", "4e", 0, 0, 0.1722], ["Y", "4f", "1/3", "2/3", 0.0615], ["Te", "2c", "1/3", "2/3", 0.25], ["S", "2a", 0, 0, 0], ["S", "4f", "1/3", "2/3", 0.6167]]}}, "notes_on_the_results": {"notes": ["Through its 3 Te and 3 S, Y1 shares a face with 1 Y, edges with 9 Y, and corners with 9 Y (Y–S/Te–Y 137 to 180°). Through its 6 S, Y2 shares edges with 12 Y, and corners with 6 Y (Y–S–Y 180°).", "The relaxed crystal is itself among the listed phases, one from Alexandria.", "No lower state came from starting with parallel spins."]}, "run_times": {"relaxation_and_ground_state": ["The learned potential PET-MAD, first guess at the structure, which DFT may not use (16 atoms): 10 s on 4 vCPUs (AMD EPYC).", "r²SCAN single point, 3 runs (16 atoms): from 9 s (162 k-points, light settings) to 18 s (294 k-points) on 4 vCPUs (AMD EPYC), summing to 37 s.", "r²SCAN single point, 2 runs (16 atoms, 162 k-points, spin-polarised, light settings): 8 to 9 s each on 16 vCPUs (AMD EPYC).", "r²SCAN relaxation (16 atoms, 200 k-points, 5 steps): 13 s on 16 vCPUs (AMD EPYC).", "r²SCAN single point with band energies (16 atoms, 200 k-points, bands at 90 k-points): 14 s on 16 vCPUs (AMD EPYC).", "r²SCAN single point with density of states (16 atoms, 128 k-points, 1,024-point k-mesh for the density of states): 15 s on 16 vCPUs (AMD EPYC).", "r²SCAN+SOC single point with density of states (16 atoms, 128 k-points, 1,024-point k-mesh for the density of states): 55 s on 16 vCPUs (AMD EPYC).", "Together these used 34 vCPU-minutes."]}}